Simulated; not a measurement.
{"material": "Pm-3m ZrRh₃(110) on I4/mmm Pt₂Si(112)", "family": "joints between two conductors", "design": {"substrate": "Pt2Si", "film": "ZrRh3", "fit": 1}, "method": "One abrupt interface between two stoichiometric slabs in vacuum, at 0 K, with the film strained to the substrate. Indices are on the axes of each space group's standard setting. Each crystal was relaxed beforehand in r²SCAN+rVV10 in VASP. The learned potential PET-MAD ranked its faces and endings, and with D3 chose the arrangement, and but for magnetic metals and some other magnets set the film's thinning and inner displacements and each slab's far face, which DFT holds as they are. r²SCAN+rVV10 in our DFT code (PAW, 480 eV, dipole correction) relaxed up to 6 Å on each side of the interface, and the same atoms of each slab alone, for up to three pairs of endings. The values are those of the pair with the highest work of separation less the cost of its two cuts, which is the potential's less what the bare slabs gain in DFT.", "check_against_measurements": {"summary": "The works were compared with published values for 30 pairs. The 6 pairs of solid elements, whose values rest on estimated surface energies, were 0.27 J/m² off (root mean square), but the 24 of a metal on a carbide, nitride or boride, mostly measured as liquid drops and then raised by 28% (the median by which the solid metals' calculated surface energies exceed their liquids' measured surface tensions), were 1.3 J/m² too high on average, and their differences hardly beat predicting none (1.15 against 1.26 J/m²). The work functions of 41 faces, nearly all of elements, were 0.31 eV off, and 0.11 eV too low on average. Works between other compounds, and the distance, are unchecked. About a fifth of the library was added after this comparison: most of its magnets, ordered alloys and semimetals, every crystal of over 24 atoms, and those with Pr, Nd or a noble gas.", "properties": {"work of separation": {"bar": "missed, with an error in a change of 1.18 J/m², against a bar of 0.45 and 1.44 for predicting no change", "least_change_taken_as_resolved": "1.45 J/m²"}, "contact potential": {"bar": "missed, with an error in a change of 0.41 eV, against a bar of 0.30 and 0.82 for predicting no change", "least_change_taken_as_resolved": "0.45 eV"}}}, "warnings": ["Nothing tests how far the two crystals would react in time, or whether this interface could be grown. Other faces, endings or oxygen contents can give very different values."], "substrate": {"formula": "Pt2Si", "space_group": "I4/mmm", "lattice_lengths_A": [3.938, 3.938, 5.954], "face": "(112)", "cells_in_the_ending": 1, "outer_planes_before_relaxing": "Pt₂Si, Pt₂Si at 2.0 Å", "on_the_relaxed_bare_face": "each element's outermost atom lies at a depth of 0.0 Å for Si and 0.1 Å for Pt", "bare_work_function_eV": 5.3}, "film": {"formula": "ZrRh3", "space_group": "Pm-3m", "lattice_lengths_A": [3.922, 3.922, 3.922], "face": "(110)", "cells_in_the_ending": 1, "outer_planes_before_relaxing": "Rh₂, ZrRh at 1.4 Å, Rh₂ at 2.8 Å", "on_the_relaxed_bare_face": "each element's outermost atom lies at a depth of 0.0 Å for Rh and 1.2 Å for Zr", "note": "The lattice lengths are the unstrained crystal's, and the bare levels the strained film's.", "bare_work_function_eV": 4.51}, "fit": "1 cell of ZrRh₃(110) on 1 of Pt₂Si(112), with [001] along [11-1], in 22.7 Å² and 38 atoms; the film is strained by +3.9% and +0.4% in the plane and −1.4% along its normal", "values": {"work_of_separation_J_per_m2": 4.45, "shortest_distance_across_A": 2.33, "contact_potential_eV": -0.78}, "standard_errors": {}, "definitions": {"work_of_separation_J_per_m2": "The energy to part the interface into two relaxed slabs, with the film still strained.", "shortest_distance_across_A": "The shortest distance between an atom of the substrate and one of the film.", "contact_potential_eV": "The film's work function less the substrate's, on the bare faces that join."}, "search": ["the learned potential PET-MAD, with D3's dispersion, relaxed 32 placings of 2 pairs of endings, and has a work of separation of 4.70 J/m² for this one", "Pt₂Si ends, before relaxing and in one cell of its face, in Pt₂Si, Pt₂Si at 2.0 Å", "ZrRh₃ ends, before relaxing and in one cell of its face, in Rh₂, ZrRh at 1.4 Å, Rh₂ at 2.8 Å"], "other_endings": ["in the same DFT with ZrRh₃ ending in ZrRh, Rh₂ at 1.4 Å, ZrRh at 2.8 Å, which ranks 0.28 J/m² behind: contact potential −1.34 eV and work of separation 4.17 J/m², with a bare work function of 3.96 eV for ZrRh₃ and Rh–Si nearest across (its joined cell's furthest atom, of Si, moved 0.38 Å)"], "bonding": "shortest distance across 2.33 Å (Rh–Si, the film's atom first); contacts within 1.17 times their covalent radii and 0.7 Å of both atoms' shortest: Rh–Si 8.8 per nm² at 2.33 Å, Rh–Pt 17.6 per nm² at 2.72 Å, Zr–Pt 8.8 per nm² at 3.30 Å", "structure": {"cell_A": [[4.076, 0.0, 0.0], [0.0, 5.569, 0.0], [0.0, 0.0, 38.4]], "symbols": "Pt Pt Si Pt Pt Si Pt Pt Si Pt Pt Si Pt Pt Si Pt Pt Si Zr Rh Rh Rh Zr Rh Rh Rh Zr Rh Rh Rh Zr Rh Rh Rh Zr Rh Rh Rh", "substrate_atoms": 18, "positions_from_the_learned_potential_A": [[0.38, 1.43, 7.39], [0.38, 4.14, 7.39], [2.41, 2.79, 7.27], [2.4, 4.19, 9.35], [2.4, 1.39, 9.35], [0.36, 0.0, 9.28], [0.33, 1.39, 11.34], [0.33, 4.18, 11.34], [2.37, 2.79, 11.33], [2.36, 4.18, 13.34], [2.36, 1.39, 13.34], [0.33, 0.0, 13.35], [0.32, 1.4, 15.33], [0.32, 4.17, 15.33], [2.36, 2.78, 15.38], [2.36, 4.17, 17.33], [2.36, 1.4, 17.33], [0.32, 0.0, 17.35], [2.36, 0.01, 31.06], [2.36, 2.79, 31.13], [0.32, 4.18, 29.94], [0.32, 1.4, 29.94], [2.36, 2.8, 28.51], [2.36, 0.01, 28.53], [0.32, 1.4, 27.17], [0.32, 4.19, 27.17], [2.36, 0.01, 25.81], [2.36, 2.79, 25.8], [0.32, 4.19, 24.44], [0.32, 1.4, 24.44], [2.36, 2.79, 23.06], [2.36, 0.01, 23.07], [0.32, 1.38, 21.74], [0.32, 4.21, 21.74], [2.36, 0.01, 20.32], [2.36, 2.79, 20.32], [0.32, 4.07, 19.13], [0.32, 1.51, 19.12]], "relaxed_positions_A": [[0.38, 1.43, 7.39], [0.38, 4.14, 7.39], [2.41, 2.79, 7.27], [2.4, 4.19, 9.35], [2.4, 1.39, 9.35], [0.36, 0.0, 9.28], [0.33, 1.39, 11.34], [0.33, 4.18, 11.34], [2.37, 2.79, 11.33], [2.37, 4.18, 13.34], [2.37, 1.39, 13.34], [0.33, 0.0, 13.35], [0.33, 1.39, 15.33], [0.33, 4.18, 15.33], [2.36, 2.79, 15.37], [2.36, 4.18, 17.33], [2.36, 1.4, 17.33], [0.32, 0.0, 17.35], [2.36, 0.01, 31.06], [2.36, 2.79, 31.13], [0.32, 4.18, 29.95], [0.32, 1.4, 29.95], [2.36, 2.79, 28.52], [2.36, 0.01, 28.53], [0.32, 1.4, 27.17], [0.32, 4.18, 27.17], [2.36, 0.01, 25.81], [2.36, 2.79, 25.81], [0.32, 4.19, 24.44], [0.32, 1.4, 24.44], [2.36, 2.79, 23.08], [2.36, 0.01, 23.08], [0.32, 1.37, 21.74], [0.32, 4.22, 21.74], [2.36, 0.01, 20.32], [2.36, 2.79, 20.33], [0.32, 4.06, 19.13], [0.32, 1.51, 19.13]], "largest_force_eV_per_A": 0.018}, "run_times": ["structure search with the learned potential PET-MAD and D3 (38 atoms): 117 s on 16 vCPUs (AMD EPYC).", "r²SCAN+rVV10 relaxation of a slab in our DFT code, 5 runs (18 to 38 atoms): 22 to 120 s each on 16 vCPUs (AMD EPYC, Intel Xeon).", "r²SCAN+rVV10 single point of a slab in our DFT code, 5 runs (18 to 38 atoms): 16 to 174 s each on 16 vCPUs (AMD EPYC, Intel Xeon)."]}